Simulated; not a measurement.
{"formula": "Hf2Ti2N3", "space_group": "C2/m", "property": "surface energy and work function", "of": {"face": "(0 0 1)", "termination": "Ti, with N at 0.55 Å beneath it as cut"}, "method": {"name": "r²SCAN on a slab", "program": "dft", "known_error": "In our r²SCAN tests, work functions were 0.2 eV too low on average and up to 0.7 (37 faces of 16 crystals), and five elements' mean surface energies within 21% of measurement; compounds' are untested."}, "notes": ["The surface stress is rough: in our test on one face of a metal, it went from 0.8 to 1.9 N/m with the mesh and the thickness.", "The cut breaks 24.2 Hf–Ti (3.10 Å), 12.1 Ti–N (2.09 Å) and 12.1 Ti–Ti (2.84 Å) bonds per nm², for the two new faces together.", "The slab is bare and stoichiometric. A learned potential (PET-OMat) chose its cut and starting positions, from which r²SCAN relaxed it. A reconstruction may have been missed, and no other thickness was tried.", "The values leave out spin–orbit coupling."], "values": {"surface_energy_J_per_m2": 2.18, "work_function_eV": 3.48, "tensile_surface_stress_averaged_over_directions_N_per_m": 2.2, "outer_atoms_move_out_from_slab_middle_A": {"Ti": -0.1}}, "structure": {"cell": {"a": 10.553, "b": 3.137, "c": 5.27, "beta": 105.55}, "sites": [["Hf", "4i", 0.3841, 0, 0.1541], ["Ti", "4i", 0.1428, 0, 0.3559], ["N", "2a", 0, 0, 0], ["N", "4i", 0.2477, 0, 0.7531]], "relaxed_in": "r²SCAN", "starting_structure": "a calculated one from the Open Quantum Materials Database", "slab": {"atoms": 21, "thickness_A": 15.2, "surface_cell": {"a": 3.14, "b": 5.5, "gamma": 73.4}}}, "ground_state": {"method": "r²SCAN", "program": "dft", "energy_above_hull_meV_per_atom": 0, "magnetic_order": "none"}, "run_times": {"this_property": ["The learned potential PET-OMat, first guess at the structure, which DFT may not use (7 atoms): 9 s on 4 vCPUs (Intel Xeon).", "The learned potential PET-OMat, screening and relaxations of candidate slabs, 3 runs (at most 112 atoms): from 33 s (1 face) to 2.5 min (16 faces) on 16 vCPUs (AMD EPYC), summing to 3.8 min.", "r²SCAN relaxation in a fixed cell, 3 runs (cell with vacuum): from 52 s (35 atoms, 36 k-points, 6 steps) to 86 s (42 atoms, 48 k-points, 7 steps) on 16 vCPUs (AMD EPYC), summing to 3.3 min.", "r²SCAN relaxation in a fixed cell (21 atoms, 84 k-points, cell with vacuum, 6 steps): 92 s on 4 vCPUs (AMD EPYC).", "r²SCAN single point, 2 runs (cell with vacuum): 2.1 min (21 atoms, 180 k-points) and 5.2 min (35 atoms, 81 k-points) on 4 vCPUs (Intel Xeon 6975P-C).", "r²SCAN single point, 4 runs: from 29 s (7 atoms, 2,574 k-points) to 73 s (42 atoms, 108 k-points, cell with vacuum) on 16 vCPUs (AMD EPYC), summing to 3.2 min.", "r²SCAN single point, 2 runs (7 atoms): 81 s (2,349 k-points) and 81 s (2,340 k-points) on 4 vCPUs (AMD EPYC).", "Together these used 3.5 vCPU-hours.", "These runs were for 4 cuts of its faces together."]}}